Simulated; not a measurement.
{"formula": "CuMgF5", "space_group": "C2/c", "property": "band gap and magnetic moments under pressure", "method": {"name": "r²SCAN, from cells of slightly less and more volume with the shape and atoms relaxed, at 0 K", "program": "dft", "known_error": "In our tests of r²SCAN on nine mostly stiff crystals without moments, the gap's dE/d ln V was on average 1.0 eV from the measured one and its dE/dP 7 meV per GPa, though a soft crystal's error per GPa can be many times that, and those tests say nothing of a magnet's slopes."}, "notes": ["The remaining notes are on the crystal's structure and ground state.", "r²SCAN can choose the wrong magnetic order, or give one to a crystal that really has none."], "caution": "Some of these results are doubtful; see the notes after them.", "values": {"gap_slope_with_pressure_meV_per_GPa": 13.0, "gap_slope_with_log_volume_eV": -1.16, "least_direct_gap_slope_with_log_volume_eV": null, "log_moment_slope_with_log_volume": -0.03, "hydrostatic_bulk_modulus_GPa": 89.0}, "structure": {"cell": {"a": 8.3, "b": 6.04, "c": 7.161, "beta": 115.47}, "sites": [["Cu", "4a", 0, 0, 0], ["Mg", "4e", 0, 0.4666, 0.25], ["F", "4e", 0, 0.1008, 0.25], ["F", "8f", 0.0209, 0.3053, 0.9652], ["F", "8f", 0.2448, 0.0388, 0.6322]], "relaxed_in": "r²SCAN", "starting_structure": "a calculated one from the Materials Project"}, "ground_state": {"method": "r²SCAN", "program": "dft", "energy_above_hull_meV_per_atom": 57, "band_gap_eV": 1.63, "magnetic_order": "antiferromagnetic"}, "notes_on_the_results": {"notes": ["With 2% less and more volume (steps of 0.02 in ln V), and the shape and atoms relaxed, in the same magnetic order, the pressure changes by +1.82 and −1.74 GPa, which is a bulk modulus of 89.0 GPa. Each 1% of volume changes a by 0.33%, b by 0.38% and c by 0.34%, and the angles too.", "The r²SCAN gap changes by +24 meV when squeezed and by −22 meV when stretched, so dE/d ln V is −1.16 eV and dE/dP is 13.0 meV per GPa.", "The least direct gap changes by +25 meV when squeezed and by −10 meV when stretched. Those make no single slope. The squeezed side alone gives a dE/d ln V of −1.25 eV and the stretched side −0.52, and neither counts as a result.", "The integral of the spin density's size, which is 0.27 μB per atom, changes by +0.07% when squeezed and by −0.06% when stretched, so d ln m/d ln V is −0.03.", "The remaining notes are on the crystal's structure and ground state.", "In its magnetic order, a distortion shifts atoms by up to 0.01 Å, which is averaged out in the structure that is given.", "Without a U, the gap in r²SCAN of a compound with moments on an open d shell can be several times too narrow."]}, "run_times": {"this_property": ["r²SCAN relaxation in a fixed cell, 11 runs (28 atoms, 140 k-points, spin-polarised): from 39 s (3 steps) to 65 s (5 steps) on 16 vCPUs (AMD EPYC), summing to 9.7 min.", "r²SCAN single point with band energies, 3 runs (28 atoms, 140 k-points, spin-polarised): from 36 s (bands at 37 k-points) to 39 s (bands at 69 k-points) on 16 vCPUs (AMD EPYC), summing to 1.9 min.", "Together these used 3.1 vCPU-hours."]}}